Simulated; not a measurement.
{"formula": "HfFeGa", "space_group": "Amm2", "property": "magnetocrystalline anisotropy and orbital moments", "method": {"name": "r²SCAN with spin–orbit coupling, in the projected form, by second variation, summed by tetrahedra, without the spins' canting", "program": "dft", "known_error": "On 20 ferromagnetic metals in our tests, given their measured structures and orders, it had the measured easy direction for 16 and the anisotropy constant within a factor of two for 10, but another order can reverse its sign. r²SCAN has no unique form for spins that can tilt. On 60 random magnets with small cells, in the DFT code but with smearing, older PAW data and coarser k-meshes, the spin–orbit part in its multicollinear form, which we trust less, differed from the projected form's by a median of 21%, and had the other sign for 6."}, "notes": ["In the calculated order, spins are parallel out to 4.37 Å, and opposed in all of the Fe2–Fe3 pairs at 4.43 Å and in none of the Fe1–Fe1 pairs at 5.05 Å. An element's sites are numbered as they come in the structure. The real crystal's pattern can be another.", "With so heavy an element, second variation can be a third off a self-consistent result.", "The anisotropy is for 0 K, and includes the dipolar energy. We haven't tested the orbital moments against measurements.", "The remaining notes are on the crystal's structure and ground state.", "r²SCAN puts the magnetic metals Cr, Fe and Co too low in energy beside many of their compounds, so one that has been made can seem unstable, most of all where that element is among its competing phases.", "r²SCAN can give a metal moments that are too large, or that the real one lacks, and can choose the wrong order."], "values": {"anisotropy_constant_MJ_per_m3": 1.45, "anisotropy_energy_meV_per_magnetic_atom": 0.42, "easy_axis": "a", "hard_axis": "c", "direction_is_clear_of_the_k_point_error": true, "spin_magnetisation_T": 0.16, "orbital_moments_μB": {"spins along a": {"Hf1": -0.039, "Hf2": -0.015, "Fe1": 0.056, "Fe2": 0.08, "Fe3": 0.056}, "spins along b": {"Hf1": -0.036, "Hf2": -0.008, "Fe1": 0.05, "Fe2": 0.086, "Fe3": 0.065}}}, "structure": {"cell": {"a": 8.332, "b": 5.077, "c": 8.74}, "sites": [["Hf", "4c", 0.1788, 0, 0], ["Hf", "4c", 0.3075, 0, 0.3352], ["Fe", "2a", 0, 0, 0.4995], ["Fe", "2b", 0.5, 0, 0.8344], ["Fe", "4d", 0, 0.2379, 0.2569], ["Ga", "4c", 0.2412, 0, 0.6746], ["Ga", "4e", 0.5, 0.2427, 0.0784]], "relaxed_in": "r²SCAN", "starting_structure": "a calculated one from the Alexandria database"}, "ground_state": {"method": "r²SCAN", "program": "dft", "energy_above_hull_meV_per_atom": 28, "magnetic_order": "ferrimagnetic"}, "notes_on_the_results": {"notes": ["Spin–orbit coupling is added to the collinear state by second variation. In r²SCAN the spin moments within atomic spheres are Hf1 −0.40, Hf2 −0.14, Fe1 2.39, Fe2 −2.42, Fe3 2.36 μB. The magnetic atoms are taken to be those of Fe1, Fe2 and Fe3.", "The easiest direction is a. Spins along b cost 0.42 meV per magnetic atom more, and along c, the hardest, 0.55. The barrier between the first two is K = 1.45 MJ/m³, to within about 0.07 from the k-points and how they are summed.", "In meV per magnetic atom, the energy along b less that along a is made of +0.49 from spin–orbit coupling in second variation with smearing, −0.01 from removing the smearing and −0.06 from the dipolar fields between the atoms (without a sample's shape). Half the change in each element's spin–orbit energy is Hf +0.25, Fe +0.21, Ga +0.01. That splits what two elements cause together equally between them, and would add up to the first part if second order were exact.", "Orbital moments are means over a site's atoms, projected on orthogonalised (Löwdin) atomic orbitals, in second variation, and positive where parallel to the atom's spin.", "The anisotropy field 2|K|/M would be 22.6 T and the hardness 8.36, but no field, magnetic hardness or energy product is given as a value where μ₀M is under 0.2 T.", "The dipolar part is summed over the spin density of the run without spin–orbit coupling. It leaves out each atom's field on itself, taking an atom to be all the points that lie nearest to it.", "In its projected form, r²SCAN sees the spin density only along the direction that is being tested, so a tilt of the spins away from that direction has no exchange field. Symmetry lets the spins cant when they lie along some of these directions. The projected form leaves out the energy of that canting, which can exceed the whole anisotropy, and reverse its sign.", "The finest k-mesh has 6,912 points. The directions' energies are summed on it by tetrahedra, which have no smearing but converge more slowly with the k-mesh. The density, the spin and orbital moments and the elements' shares have a Gaussian smearing of 0.1 eV. The PAW data and the cutoff, of 561 eV, are the defaults of the DFT code."]}, "run_times": {"this_property": ["r²SCAN single point (12 atoms, 256 k-points, spin-polarised): 56 s on 8 vCPUs (Intel Xeon).", "NumPy and SciPy, dipolar sum over the spin density: 5 s on 8 vCPUs (Intel Xeon).", "r²SCAN single point with force-theorem magnetic anisotropy, continued from the converged state, 2 runs (12 atoms, 256 k-points, spin-polarised): 8.7 min (2,048-point k-mesh for the non-self-consistent bands) and 21 min (6,912-point k-mesh for the non-self-consistent bands) on 8 vCPUs (Intel Xeon).", "Together these used 4.0 vCPU-hours."]}}